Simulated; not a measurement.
{"formula": "SrMoO3", "space_group": "P4/mmm", "property": "Bader charges", "method": {"name": "r²SCAN+U (U = 2.7 eV on Mo), with Bader's analysis of the density", "program": "our DFT code", "known_error": "In our tests on over 100 crystals, our DFT code's and VASP's mean charges of an element differed by 0.01 e in the median, and by about 0.3 e at most, in perchlorates, where our DFT code's match a calculation with all the electrons."}, "notes": ["Sites are numbered by element in the order of the structure's list, and are given only where an element's atoms differ by 0.05 e or more.", "A Bader charge is not an oxidation state: in a salt it's usually smaller, and in an alloy it also counts how the atoms share the space.", "Our own script averages the atoms' charges, and gives any maximum of the density on a bond between two like atoms of a non-metal or metalloid to those atoms.", "Electrons between the atoms, as in an electride, count as an atom's unless the density has a maximum there.", "The remaining notes are on the crystal's structure and ground state.", "r²SCAN+U can choose the wrong magnetic order, or give one to a crystal that really has none.", "With a U, an order of the d orbitals can distort a crystal far more than it really does."], "caution": "The crystal's structure or ground state is in some doubt; see the notes after the results.", "structure": {"cell": {"a": 4.063, "c": 3.905}, "sites": [["Sr", "1a", 0, 0, 0], ["Mo", "1d", 0.5, 0.5, 0.5], ["O", "1c", 0.5, 0.5, 0], ["O", "2e", 0, 0.5, 0.5]], "relaxed_in": "r²SCAN+U (U = 2.7 eV on Mo)", "starting_structure": "a calculated one from the Materials Project"}, "values": {"mean_charges_e": {"Sr": 1.64, "Mo": 2.32, "O": -1.32}, "charges_of_unlike_sites_e": {"O1": -1.27, "O2": -1.35}, "mean_basin_volumes_Å3": {"Sr": 16.3, "Mo": 10.0, "O": 12.7}}, "ground_state": {"method": "r²SCAN+U", "program": "our DFT code", "energy_above_hull_meV_per_atom": 30, "magnetic_order": "antiferromagnetic"}, "notes_on_the_results": {"notes": ["The remaining notes are on the crystal's structure and ground state.", "The crystal's relaxation began in space group Pm-3m with 5 atoms in the primitive cell, and didn't keep that symmetry.", "The crystal lies 30 meV per atom above another structure of this formula, one from the Materials Project in space group P-1.", "The crystal comes out as a metal with its U, which suits insulators: a U favours moments, and an order of charges or orbitals that would open a gap can be missed."]}, "run_times": {"this_property": ["Our DFT code, r²SCAN+U single point with Bader charges (10 atoms, 648 k-points, spin-polarised): 24 s on 4 vCPUs (AMD EPYC)."]}}